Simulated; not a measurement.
{"series": "On the (10-14) face of a dichloride of the CdCl₂ type, a metal atom takes 1 dmae in exchange for the surface's halide", "what_changes": "the compound", "about": "These values are gathered from the members' own records, and the series may have further members that aren't given here. A pair of members is compared in the methods that have both. The methods disagree on it if two put it in opposite orders, each by more than any stated margin, and it's otherwise too close to tell if one is within that margin. Signs are counted likewise. A percentage is null where the mean size is within the margin. Agreement between methods doesn't show that they're right.", "quantities": [{"quantity": "the energy to take up the last ligand from its acid, in eV", "methods_and_checks": ["A model of a step in thermal atomic layer etching. Materials and reagents are varied systematically, so this pair needn't be a known or workable etch. Each value is the energy of its equation's right side less the left, so a large positive one is a very unfavourable step. What isn't in square brackets is a gas. Each gas is the one written molecule, though some would condense or form dimers, as those of Al and Ga do strongly. Plane-wave PAW DFT, with no zero-point terms. Learned potentials proposed the structures, r²SCAN+rVV10 converged them, and any other method is a single point on those. RPBE has no dispersion term, so can put a state that dispersion binds, as it does a large adsorbed molecule, far too high. This sort missed our check against the temperatures at which chlorosilanes and TiCl₄ begin to etch fluoride powders, which tests only an order. Over 17 cases, the energy of an atom's whole removal from one flat face in r²SCAN+rVV10 put 28 of 38 like pairs (74%) in the measured order, where the mark was 75% and chance gives 50%. Those cases rest on seven slabs, and no other ligand or sort of surface was tested. With two or more ligands on the atom, one search alone can miss a far lower form. "], "members": [{"member": "CoCl₂", "note": "[surface] + Hdmae → [Co with 1 dmae] + HCl. dmae is 2-dimethylaminoethoxide. HSE06-D3(BJ) is less sure here. Its own record lists a doubt.", "r²SCAN+rVV10": -0.58, "HSE06-D3(BJ)": -0.4, "rev-vdW-DF2": -0.45, "RPBE": 0.41, "ωB97M-V": -0.69}, {"member": "MgCl₂", "note": "[surface] + Hdmae → [Mg with 1 dmae] + HCl. dmae is 2-dimethylaminoethoxide.", "r²SCAN+rVV10": -0.7, "HSE06-D3(BJ)": -0.61, "rev-vdW-DF2": -0.67, "RPBE": 0.0, "ωB97M-V": -0.78}, {"member": "NiCl₂", "note": "[surface] + Hdmae → [Ni with 1 dmae] + HCl. dmae is 2-dimethylaminoethoxide.", "r²SCAN+rVV10": -0.74, "HSE06-D3(BJ)": -0.53, "rev-vdW-DF2": -0.58, "RPBE": 0.3, "ωB97M-V": -0.83}], "agreement": {"margin": 0.03, "all methods but RPBE": {"on_each_member's_sign": {"agree": 3, "disagree": 0}, "on_each_pair's_order": {"agree": 2, "disagree": 1}}, "all methods": {"on_each_member's_sign": {"agree": 0, "disagree": 2, "too_close_to_tell": 1}, "on_each_pair's_order": {"agree": 2, "disagree": 1}}, "HSE06-D3(BJ) against r²SCAN+rVV10": {"on_each_member's_sign": {"agree": 3, "disagree": 0}, "on_each_pair's_order": {"agree": 2, "disagree": 1}, "mean_difference": 0.16, "mean_absolute_difference_as_percent_of_the_mean_size": 23.8, "mean_absolute_difference_in_changes_between_members_as_percent_of_their_mean_size": 75.0}, "rev-vdW-DF2 against r²SCAN+rVV10": {"on_each_member's_sign": {"agree": 3, "disagree": 0}, "on_each_pair's_order": {"agree": 2, "disagree": 1}, "mean_difference": 0.107, "mean_absolute_difference_as_percent_of_the_mean_size": 15.8, "mean_absolute_difference_in_changes_between_members_as_percent_of_their_mean_size": 81.3}, "ωB97M-V against r²SCAN+rVV10": {"on_each_member's_sign": {"agree": 3, "disagree": 0}, "on_each_pair's_order": {"agree": 3, "disagree": 0}, "mean_difference": -0.0933, "mean_absolute_difference_as_percent_of_the_mean_size": 13.9, "mean_absolute_difference_in_changes_between_members_as_percent_of_their_mean_size": 18.7}, "RPBE against r²SCAN+rVV10": {"on_each_member's_sign": {"agree": 0, "disagree": 2, "too_close_to_tell": 1}, "on_each_pair's_order": {"agree": 2, "disagree": 1}, "mean_difference": 0.91, "mean_absolute_difference_as_percent_of_the_mean_size": 135.1, "mean_absolute_difference_in_changes_between_members_as_percent_of_their_mean_size": 212.5}}}, {"quantity": "the energy for the atom to leave with its ligands, in eV", "methods_and_checks": ["A model of a step in thermal atomic layer etching. Materials and reagents are varied systematically, so this pair needn't be a known or workable etch. Each value is the energy of its equation's right side less the left, so a large positive one is a very unfavourable step. What isn't in square brackets is a gas. Each gas is the one written molecule, though some would condense or form dimers, as those of Al and Ga do strongly. Plane-wave PAW DFT, with no zero-point terms. Learned potentials proposed the structures, r²SCAN+rVV10 converged them, and any other method is a single point on those. RPBE has no dispersion term, so can put a state that dispersion binds, as it does a large adsorbed molecule, far too high. This sort missed our check against the temperatures at which chlorosilanes and TiCl₄ begin to etch fluoride powders, which tests only an order. Over 17 cases, the energy of an atom's whole removal from one flat face in r²SCAN+rVV10 put 28 of 38 like pairs (74%) in the measured order, where the mark was 75% and chance gives 50%. Those cases rest on seven slabs, and no other ligand or sort of surface was tested. With two or more ligands on the atom, one search alone can miss a far lower form. "], "members": [{"member": "CoCl₂", "note": "[Co with 1 dmae] → [vacancy] + CoCl(dmae). HSE06-D3(BJ) is less sure here. Its own record lists a doubt.", "r²SCAN+rVV10": 3.29, "HSE06-D3(BJ)": 3.41, "rev-vdW-DF2": 2.43, "RPBE": 0.63, "ωB97M-V": 3.76}, {"member": "MgCl₂", "note": "[Mg with 1 dmae] → [vacancy] + MgCl(dmae).", "r²SCAN+rVV10": 4.05, "HSE06-D3(BJ)": 4.1, "rev-vdW-DF2": 3.72, "RPBE": 2.15, "ωB97M-V": 4.16}, {"member": "NiCl₂", "note": "[Ni with 1 dmae] → [vacancy] + NiCl(dmae).", "r²SCAN+rVV10": 3.76, "HSE06-D3(BJ)": 3.59, "rev-vdW-DF2": 3.04, "RPBE": 1.1, "ωB97M-V": 3.99}], "agreement": {"margin": 0.03, "all methods but RPBE": {"on_each_member's_sign": {"agree": 3, "disagree": 0}, "on_each_pair's_order": {"agree": 3, "disagree": 0}}, "all methods": {"on_each_member's_sign": {"agree": 3, "disagree": 0}, "on_each_pair's_order": {"agree": 3, "disagree": 0}}, "HSE06-D3(BJ) against r²SCAN+rVV10": {"on_each_member's_sign": {"agree": 3, "disagree": 0}, "on_each_pair's_order": {"agree": 3, "disagree": 0}, "mean_difference": 0.0, "mean_absolute_difference_as_percent_of_the_mean_size": 3.1, "mean_absolute_difference_in_changes_between_members_as_percent_of_their_mean_size": 38.2}, "rev-vdW-DF2 against r²SCAN+rVV10": {"on_each_member's_sign": {"agree": 3, "disagree": 0}, "on_each_pair's_order": {"agree": 3, "disagree": 0}, "mean_difference": -0.637, "mean_absolute_difference_as_percent_of_the_mean_size": 17.2, "mean_absolute_difference_in_changes_between_members_as_percent_of_their_mean_size": 69.7}, "ωB97M-V against r²SCAN+rVV10": {"on_each_member's_sign": {"agree": 3, "disagree": 0}, "on_each_pair's_order": {"agree": 3, "disagree": 0}, "mean_difference": 0.27, "mean_absolute_difference_as_percent_of_the_mean_size": 7.3, "mean_absolute_difference_in_changes_between_members_as_percent_of_their_mean_size": 47.4}, "RPBE against r²SCAN+rVV10": {"on_each_member's_sign": {"agree": 3, "disagree": 0}, "on_each_pair's_order": {"agree": 3, "disagree": 0}, "mean_difference": -2.41, "mean_absolute_difference_as_percent_of_the_mean_size": 65.0, "mean_absolute_difference_in_changes_between_members_as_percent_of_their_mean_size": 100.0}}}, {"quantity": "the energy of the whole removal from this site, in eV", "methods_and_checks": ["A model of a step in thermal atomic layer etching. Materials and reagents are varied systematically, so this pair needn't be a known or workable etch. Each value is the energy of its equation's right side less the left, so a large positive one is a very unfavourable step. What isn't in square brackets is a gas. Each gas is the one written molecule, though some would condense or form dimers, as those of Al and Ga do strongly. Plane-wave PAW DFT, with no zero-point terms. Learned potentials proposed the structures, r²SCAN+rVV10 converged them, and any other method is a single point on those. RPBE has no dispersion term, so can put a state that dispersion binds, as it does a large adsorbed molecule, far too high. This sort missed our check against the temperatures at which chlorosilanes and TiCl₄ begin to etch fluoride powders, which tests only an order. Over 17 cases, the energy of an atom's whole removal from one flat face in r²SCAN+rVV10 put 28 of 38 like pairs (74%) in the measured order, where the mark was 75% and chance gives 50%. Those cases rest on seven slabs, and no other ligand or sort of surface was tested. With two or more ligands on the atom, one search alone can miss a far lower form. "], "members": [{"member": "CoCl₂", "note": "[surface] + Hdmae → [vacancy] + CoCl(dmae) + HCl. HSE06-D3(BJ) is less sure here. Its own record lists a doubt.", "r²SCAN+rVV10": 2.71, "HSE06-D3(BJ)": 3.01, "rev-vdW-DF2": 1.98, "RPBE": 1.05, "ωB97M-V": 3.07}, {"member": "MgCl₂", "note": "[surface] + Hdmae → [vacancy] + MgCl(dmae) + HCl.", "r²SCAN+rVV10": 3.35, "HSE06-D3(BJ)": 3.49, "rev-vdW-DF2": 3.05, "RPBE": 2.15, "ωB97M-V": 3.38}, {"member": "NiCl₂", "note": "[surface] + Hdmae → [vacancy] + NiCl(dmae) + HCl.", "r²SCAN+rVV10": 3.02, "HSE06-D3(BJ)": 3.06, "rev-vdW-DF2": 2.46, "RPBE": 1.4, "ωB97M-V": 3.17}], "agreement": {"margin": 0.03, "all methods but RPBE": {"on_each_member's_sign": {"agree": 3, "disagree": 0}, "on_each_pair's_order": {"agree": 3, "disagree": 0}}, "all methods": {"on_each_member's_sign": {"agree": 3, "disagree": 0}, "on_each_pair's_order": {"agree": 3, "disagree": 0}}, "HSE06-D3(BJ) against r²SCAN+rVV10": {"on_each_member's_sign": {"agree": 3, "disagree": 0}, "on_each_pair's_order": {"agree": 3, "disagree": 0}, "mean_difference": 0.16, "mean_absolute_difference_as_percent_of_the_mean_size": 5.3, "mean_absolute_difference_in_changes_between_members_as_percent_of_their_mean_size": 40.6}, "rev-vdW-DF2 against r²SCAN+rVV10": {"on_each_member's_sign": {"agree": 3, "disagree": 0}, "on_each_pair's_order": {"agree": 3, "disagree": 0}, "mean_difference": -0.53, "mean_absolute_difference_as_percent_of_the_mean_size": 17.5, "mean_absolute_difference_in_changes_between_members_as_percent_of_their_mean_size": 67.2}, "ωB97M-V against r²SCAN+rVV10": {"on_each_member's_sign": {"agree": 3, "disagree": 0}, "on_each_pair's_order": {"agree": 3, "disagree": 0}, "mean_difference": 0.18, "mean_absolute_difference_as_percent_of_the_mean_size": 5.9, "mean_absolute_difference_in_changes_between_members_as_percent_of_their_mean_size": 51.6}, "RPBE against r²SCAN+rVV10": {"on_each_member's_sign": {"agree": 3, "disagree": 0}, "on_each_pair's_order": {"agree": 3, "disagree": 0}, "mean_difference": -1.49, "mean_absolute_difference_as_percent_of_the_mean_size": 49.3, "mean_absolute_difference_in_changes_between_members_as_percent_of_their_mean_size": 71.9}}}, {"quantity": "the energy of the whole removal from the bulk crystal, in eV", "methods_and_checks": ["A model of a step in thermal atomic layer etching. Materials and reagents are varied systematically, so this pair needn't be a known or workable etch. Each value is the energy of its equation's right side less the left, so a large positive one is a very unfavourable step. What isn't in square brackets is a gas. Each gas is the one written molecule, though some would condense or form dimers, as those of Al and Ga do strongly. Plane-wave PAW DFT, with no zero-point terms. Learned potentials proposed the structures, r²SCAN+rVV10 converged them, and any other method is a single point on those. RPBE has no dispersion term, so can put a state that dispersion binds, as it does a large adsorbed molecule, far too high. This sort missed our check against the temperatures at which chlorosilanes and TiCl₄ begin to etch fluoride powders, which tests only an order. Over 17 cases, the energy of an atom's whole removal from one flat face in r²SCAN+rVV10 put 28 of 38 like pairs (74%) in the measured order, where the mark was 75% and chance gives 50%. Those cases rest on seven slabs, and no other ligand or sort of surface was tested. With two or more ligands on the atom, one search alone can miss a far lower form. "], "members": [{"member": "CoCl₂", "note": "[Co's share of the crystal] + Hdmae → CoCl(dmae) + HCl. Its own record lists a doubt.", "r²SCAN+rVV10": 2.17, "HSE06-D3(BJ)": 2.34, "rev-vdW-DF2": 1.75, "RPBE": 0.94, "ωB97M-V": 2.34}, {"member": "MgCl₂", "note": "[Mg's share of the crystal] + Hdmae → MgCl(dmae) + HCl.", "r²SCAN+rVV10": 2.68, "HSE06-D3(BJ)": 2.79, "rev-vdW-DF2": 2.4, "RPBE": 1.7, "ωB97M-V": 2.69}, {"member": "NiCl₂", "note": "[Ni's share of the crystal] + Hdmae → NiCl(dmae) + HCl.", "r²SCAN+rVV10": 2.21, "HSE06-D3(BJ)": 2.32, "rev-vdW-DF2": 1.74, "RPBE": 0.9, "ωB97M-V": 2.32}], "agreement": {"margin": 0.03, "all methods but RPBE": {"on_each_member's_sign": {"agree": 3, "disagree": 0}, "on_each_pair's_order": {"agree": 2, "disagree": 0, "too_close_to_tell": 1}}, "all methods": {"on_each_member's_sign": {"agree": 3, "disagree": 0}, "on_each_pair's_order": {"agree": 2, "disagree": 1}}, "HSE06-D3(BJ) against r²SCAN+rVV10": {"on_each_member's_sign": {"agree": 3, "disagree": 0}, "on_each_pair's_order": {"agree": 2, "disagree": 0, "too_close_to_tell": 1}, "mean_difference": 0.13, "mean_absolute_difference_as_percent_of_the_mean_size": 5.5, "mean_absolute_difference_in_changes_between_members_as_percent_of_their_mean_size": 11.8}, "rev-vdW-DF2 against r²SCAN+rVV10": {"on_each_member's_sign": {"agree": 3, "disagree": 0}, "on_each_pair's_order": {"agree": 2, "disagree": 0, "too_close_to_tell": 1}, "mean_difference": -0.39, "mean_absolute_difference_as_percent_of_the_mean_size": 16.6, "mean_absolute_difference_in_changes_between_members_as_percent_of_their_mean_size": 37.3}, "ωB97M-V against r²SCAN+rVV10": {"on_each_member's_sign": {"agree": 3, "disagree": 0}, "on_each_pair's_order": {"agree": 2, "disagree": 0, "too_close_to_tell": 1}, "mean_difference": 0.0967, "mean_absolute_difference_as_percent_of_the_mean_size": 4.1, "mean_absolute_difference_in_changes_between_members_as_percent_of_their_mean_size": 31.4}, "RPBE against r²SCAN+rVV10": {"on_each_member's_sign": {"agree": 3, "disagree": 0}, "on_each_pair's_order": {"agree": 2, "disagree": 1}, "mean_difference": -1.17, "mean_absolute_difference_as_percent_of_the_mean_size": 49.9, "mean_absolute_difference_in_changes_between_members_as_percent_of_their_mean_size": 64.7}}}]}